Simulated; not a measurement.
{"formula": "Na2Pb(BO3)2", "space_group": "R-3", "property": "spin–orbit splittings at the band edges", "method": {"name": "r²SCAN with spin–orbit coupling", "program": "dft", "known_error": "In our tests on 11 semiconductors with no atom heavier than tellurium, r²SCAN's split-off energies were typically 5% under the measured ones (in Carrier and Wei, arXiv:cond-mat/0403409), while its gaps are usually too narrow, and its spin splittings have had only one test against measurement (Sakano et al., arXiv:1205.3005)."}, "notes": ["The bands, and so the gap, were made self-consistent with spin–orbit coupling, with no atom moved.", "The crystal has an inversion, which with time reversal keeps every level twofold, so no band's spins are split.", "Coordinates of k are in the reciprocal axes of the conventional cell.", "The remaining notes are on the crystal's structure and ground state.", "The gap in r²SCAN is typically 20 to 30% too narrow, by our tests."], "values": {"r²SCAN_gap_without_the_coupling_eV": 2.15, "r²SCAN_gap_with_the_coupling_eV": 2.17, "valence_top_at": "zone-boundary point k = (0, 0.5, 1)", "conduction_bottom_at": "Γ", "valence_spin_splitting_meV": 0, "valence_spin_splitting_coefficient_α_eV_Å": 0, "conduction_spin_splitting_meV": 0, "conduction_spin_splitting_coefficient_α_eV_Å": 0}, "structure": {"cell": {"a": 5.035, "c": 17.042}, "sites": [["Na", "6c", 0, 0, 0.1898], ["Pb", "3a", 0, 0, 0], ["B", "6c", 0, 0, 0.4086], ["O", "18f", 0.0419, 0.2926, 0.5883]], "relaxed_in": "r²SCAN", "starting_structure": "a calculated one, made by putting other elements into a structure from the Materials Project or the Crystallography Open Database and relaxing it with the learned potential PET-OMat"}, "ground_state": {"method": "r²SCAN", "program": "dft", "energy_above_hull_meV_per_atom": 0, "magnetic_order": "none"}, "notes_on_the_results": {"notes": ["Without the coupling, neither edge is a threefold level that lies clear of the other bands, so no split-off energy is given."]}, "run_times": {"this_property": ["r²SCAN+SOC single point with band energies (11 atoms, 81 k-points, with a search for the band edges over many further k-points): 8 s on 16 vCPUs (AMD EPYC)."]}}